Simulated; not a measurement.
{"formula": "TaSe3", "space_group": "P2_1/m", "property": "plasma frequency and Fermi velocity", "method": {"name": "r²SCAN+rVV10", "program": "The DFT code and BoltzTraP2 26.3.1", "known_error": "In our tests on 28 metals, its plasma frequencies missed the measured ones by 13% in the median and were mostly too high, most of all in the magnets Fe and FeSn, at 1.7 and 2.6 times the measured."}, "notes": ["BoltzTraP2 interpolated the bands from 1180 irreducible k-points. The sums over the Fermi surface are at 300 K, without spin–orbit coupling. The plasma frequency is Drude's, unscreened. All electrons are taken to have one mean free path λ, which isn't calculated. Correlations that make electrons heavier are left out."], "caution": "Some of these results are doubtful; see the notes after them.", "values": {"plasma_frequency_eV": 1.07, "rms_fermi_velocity_1e5_m_per_s": 2.42, "resistivity_times_mean_free_path_1e-16_ohm_m2": 116, "lowest_plasma_frequency_eV": 0.65, "highest_plasma_frequency_eV": 1.56, "resistivity_times_mean_free_path_along_best_axis_1e-16_ohm_m2": 63.6, "resistivity_times_mean_free_path_along_worst_axis_1e-16_ohm_m2": 225}, "structure": {"cell": {"a": 9.892, "b": 3.511, "c": 10.499, "beta": 106.55}, "sites": [["Ta", "2e", 0.048, 0.25, 0.3288], ["Ta", "2e", 0.3747, 0.25, 0.8072], ["Se", "2e", 0.119, 0.25, 0.601], ["Se", "2e", 0.4253, 0.25, 0.0852], ["Se", "2e", 0.5794, 0.25, 0.3633], ["Se", "2e", 0.7424, 0.25, 0.6133], ["Se", "2e", 0.798, 0.25, 0.1319], ["Se", "2e", 0.9217, 0.25, 0.8448]], "relaxed_in": "r²SCAN+rVV10", "starting_structure": "a calculated one from the Materials Project"}, "ground_state": {"method": "r²SCAN+rVV10", "program": "dft", "energy_above_hull_meV_per_atom": 0, "magnetic_order": "none"}, "notes_on_the_results": {"notes": ["The plasma frequency is 1.56 eV along b, 0.78 at 14° from the normal to the bc plane and 0.65 at 14° from c, with a root mean square of 1.07.", "The resistivity times λ is 63.6 × 10⁻¹⁶ Ω m² along b, 175 at 14° from the normal to the bc plane and 225 at 14° from c, with a harmonic mean of 116.", "In this method it has few carriers, whose number rests on a slight overlap of the bands, so these figures are only rough.", "The remaining notes are on the crystal's structure and ground state.", "The ground state's bands, in r²SCAN+rVV10, touch or overlap only slightly, and that functional can close a real gap."]}, "run_times": {"this_property": ["r²SCAN+rVV10 single point with band energies, 7 runs (16 atoms, 140 k-points): from 21 s (bands at 64 k-points) to 2.7 min (bands at 1,180 k-points) on 16 vCPUs, summing to 8.1 min.", "BoltzTraP2, band interpolation and Boltzmann transport, 4 runs (16 atoms, 5 bands): from 3 s (64 irreducible k-points) to 7 s (1,180 irreducible k-points) on 4 vCPUs (AMD EPYC), summing to 16 s.", "Together these used 2.2 vCPU-hours."]}}